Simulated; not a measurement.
{"formula": "Hf2SnC", "space_group": "P6_3/mmc", "property": "the elastic constants, and the bulk, shear and Young's moduli", "method": {"name": "small strains, starting from the crystal as relaxed in r²SCAN", "program": "VASP 6.6.1", "run_in": "r²SCAN", "as_run": ["VASP strained the relaxed crystal, in r²SCAN."], "in_general": "The cell is strained slightly along each independent direction, its atoms are relaxed, and the elastic constants are read from the stresses, in the ground state's own method and magnetic order. The moduli are Hill's means for a dense polycrystal at 0 K. They say how a perfect crystal gives at first, and nothing of when it yields or breaks. Our DFT code, VASP or ABINIT gives the forces and stresses, and our own scripts fit the constants to them. Outside our DFT code they also relax the atoms, and they correct VASP's stress for its cutoff."}, "notes": ["VASP strained the relaxed crystal, in r²SCAN."], "structure": {"cell": {"a": 3.337, "c": 14.36}, "sites": [["Hf", "4f", "1/3", "2/3", 0.5849], ["Sn", "2c", "1/3", "2/3", 0.25], ["C", "2a", 0, 0, 0]], "relaxed_in": "r²SCAN", "starting_structure": "a calculated one from the Materials Project"}, "values": {"bulk_modulus_in_GPa": 151, "shear_modulus_in_GPa": 95, "Young's_modulus_in_GPa": 237}, "notes_on_the_results": {"notes": ["Elastic constants in GPa (atoms relaxed under strains of about 2%, x along a and y in the plane of a and b): C₁₁ = 265, C₁₂ = 72.9, C₁₃ = 103, C₃₃ = 273, C₄₄ = 105.", "A polycrystal, by Hill's mean: bulk modulus 151 GPa, shear modulus 95.5 GPa, Young's modulus 237 GPa, Poisson's ratio 0.24."]}, "run_times": {"this_calculation": ["The learned potential PET-OMat, finite-difference Hessian to precondition DFT's relaxation, 4 runs (8 atoms): 10 to 11 s each on 4 vCPUs (AMD EPYC), summing to 42 s.", "VASP, r²SCAN relaxation in a fixed cell for the elastic constants, 2 runs (8 atoms, 2,000 k-points, 3 steps): 8.0 to 12 min each on 16 vCPUs (AMD EPYC).", "VASP, r²SCAN relaxation in a fixed cell for the elastic constants, 2 runs (8 atoms, 2,000 k-points, 3 steps): 16 to 28 min each on 32 vCPUs (AMD EPYC).", "Together these used 29 vCPU-hours."]}}